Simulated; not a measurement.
{"formula": "HfTa3C2", "space_group": "P-3m1", "property": "electric field gradients and quadrupole couplings", "method": {"name": "r²SCAN", "program": "dft", "known_error": "In our tests on 74 crystals, 83 quadrupole couplings of various elements lay typically 10% from the measured ones, and within 25% four times in five, though small ones can be far off."}, "notes": ["The gradients are for atoms at rest. Vzz is the tensor's principal value of largest size. A coupling is the size of eQVzz/h, for the isotope's tabulated quadrupole moment Q (Stone, IAEA, INDC(NDS)-0833, 2021). A site's number counts its element's sites in the structure's order.", "Spin–orbit coupling is left out, which can move the gradients at and beside Hf and Ta. In our tests it moved some heavy elements' by next to nothing, and Bi's in Bi₂Se₃ by over half."], "caution": "Some of these results are doubtful; see the notes after them.", "structure": {"cell": {"a": 6.292, "c": 5.026}, "sites": [["Hf", "2d", "1/3", "2/3", 0.2719], ["Ta", "6i", 0.1663, 0.8337, 0.7558], ["C", "1a", 0, 0, 0], ["C", "3e", 0.5, 0, 0]], "relaxed_in": "r²SCAN", "starting_structure": "a calculated one from the Alexandria database"}, "values": {"sites": {"Hf": {"Vzz_1e21_V_per_m2": -6.59, "asymmetry": 0.0, "Vzz_axis": "along c", "isotope": "177Hf", "quadrupole_coupling_size_MHz": 537, "highest_NQR_line_MHz": 115}, "Ta": {"Vzz_1e21_V_per_m2": -5.94, "asymmetry": 0.03, "isotope": "181Ta", "quadrupole_coupling_size_MHz": 455, "highest_NQR_line_MHz": 97.6}, "C1": {"Vzz_1e21_V_per_m2": -0.14, "asymmetry": 0.0}, "C2": {"Vzz_1e21_V_per_m2": 0.19, "asymmetry": 0.28}}}, "ground_state": {"method": "r²SCAN", "program": "dft", "energy_above_hull_meV_per_atom": 35, "magnetic_order": "none"}, "notes_on_the_results": {"notes": ["At Ta, C1 and C2, a coarser mesh of k-points may change the gradient by up to a quarter, or by 0.04 × 10²¹ V/m² where it is small."]}, "run_times": {"this_property": ["r²SCAN single point with electric field gradients (12 atoms, 1,300 k-points): 13 s on 16 vCPUs (AMD EPYC).", "r²SCAN single point with electric field gradients (12 atoms, 576 k-points): 15 s on 4 vCPUs (AMD EPYC).", "Together these used 4.5 vCPU-minutes."]}}